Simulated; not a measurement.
{"step": "Ru(Me-amd)2* → Ru(Me-amd)* + Me-amd*", "abbreviations": {"Me-amd": "N,N'-dimethylacetamidinate, C4H9N2"}, "face": "Ru(10-11)", "about": "Part of a network of reactions for the thermal atomic layer deposition of Ru on itself. The slab was cut from the crystal at rev-vdW-DF2's lattice (a = 2.711, c = 4.276 Å), and is 6.5 Å thick, with its lowest 50% of atoms held. In rev-vdW-DF2 its surface energy is 10% above that of the lowest face that was tried, (0001). In rev-vdW-DF2's tests of this slab with Cl, CO and an adatom, a finer k-mesh than the energies' moved an energy of adsorption by up to 0.02 eV (1.0%), a wider cell (where the site was the same) by 0.008 eV (0.4%), and more held layers by 0.09 eV (4.8%), where the percentages are of those energies' mean size.", "method": "Plane-wave PAW DFT in our DFT code. rev-vdW-DF2 made the structures and vibrations, from starts that learned potentials proposed, and r²SCAN+rVV10, optB88-vdW and RPBE are single points on those structures. optB88-vdW is close kin to rev-vdW-DF2, so their agreement shows little, and RPBE has no dispersion, so it binds large fragments too weakly. A star marks what is adsorbed. Each fragment is alone in its cell on a clean face, where a film that grows is crowded and rough. Energies are electronic, with no zero-point energy unless they say so. The slab is Ru96, with its lowest 48 atoms held, in a cell of 1.59 nm² by 25 Å, with a dipole correction. Its k-mesh is 2×2 shifted for structures and 2×2 shifted for energies, which are extrapolated from a Gaussian smearing of 0.2 eV. Each energy had a search for lower electronic states. rev-vdW-DF2's also tested for a magnet, and the other methods have spin only where it found one. Wavenumbers are with the slab held still, so by the reduced mass the stretch of a bond to one of its atoms is too low, by up to about half where that atom is much the lighter. Reactants and products are each at their lowest found, and apart, from runs that aren't among those timed here. Atoms count as bonded within 1.22 times the sum of their covalent radii plus 0.1 Å, and hollows of different stacking aren't told apart.", "search": "The learned potential PET-MAD began 32 scans, and refined the lowest. Another learned potential climbed from 32 copies of the lowest tops. DFT tried 2 of the lowest paths, and a lower one may exist. Moves between sites and conformers are taken to be faster than the step. One calculator jumped between all these structures, which is the likely cause of any warning on its trajectory's energy.", "known_errors": ["Against 15 barriers of small molecules on Ru, Rh, Ir and NiAl, derived from measurements (three are those of functionals that match molecular beams, one of them RPBE), the mean absolute error was 0.41 eV (46% of the mean size) in rev-vdW-DF2, 0.50 (55%) in r²SCAN+rVV10, 0.35 (39%) in optB88-vdW and 0.16 (18%) in RPBE. On average rev-vdW-DF2 put the 7 from the gas 0.56 eV (77%) too low, the 5 splittings on the surface 0.29 eV (31%) too low and the 3 recombinations 0.28 eV (22%) too high. In rev-vdW-DF2, 29 differences between them of over 0.2 eV (0.87 on average) were 58% off, and 86% had the right sign. So rev-vdW-DF2 missed our pass mark (0.2 eV and 25%, with differences under 50% off and 85% right in sign). RPBE met it. Trends between faces are barely tested. No measured case had a halogen, a precursor or a large ligand, or was on Mo or a silicide.", "In all 26 whole reactions that were checked against tabulated enthalpies (of metal halides, carbonyls and RuO₄), all four methods put the way from the gaseous precursor to the film too far uphill, by a mean 1.6 to 1.9 eV a molecule (47% to 57% of the mean size). Their spread doesn't show this error, and how it's shared among the steps is unknown.", "A random 162 steps were searched again on PET-MAD alone, about three times as hard and from another seed. In rev-vdW-DF2 its top was over 0.1 eV lower (about 14% of a typical barrier) in 24, and that much higher in 11. Only 10 of the lower ones were converged saddles that lead to the products, and those were at most 0.5 eV lower.", "As a test of the program alone, VASP made r²SCAN+rVV10 single points on the same structures for 1099 steps of smaller fragments without spin. Its barriers differed from our DFT code's by a mean 0.004 eV (0.6% of their mean size), and by at most 0.03."], "outcome": "The top is a saddle that was converged on DFT's forces, with a negative curvature along its mode. DFT relaxations from its two sides gave the structures before and after it. Those could stop at 0.05 eV/Å, so either may be a shelf and no true minimum. It's the highest point of a path of several stages, not all of which DFT followed.", "top_above_the_reactants_eV": {"rev-vdW-DF2": 1.67, "r²SCAN+rVV10": 1.69, "optB88-vdW": 1.58, "RPBE": 1.4, "range": "0.29 eV, 18% of their mean size (0.11 eV without RPBE)"}, "reaction_energy_eV": {"rev-vdW-DF2": 0.05, "r²SCAN+rVV10": -0.02, "optB88-vdW": 0.04, "RPBE": -0.09, "range": "0.14 eV, of values near zero (0.07 eV without RPBE)", "signs": "differ, but only by RPBE's"}, "rates": {"about": "By transition-state theory, at kT/h over the highest in free energy of the top and the two sides, with no tunnelling, diffusion or count of equivalent paths. Where two fragments meet, a constant is per site, and is to be multiplied by both coverages. The adsorbate's atoms vibrate harmonically on a rigid slab, with imaginary modes and those under 50 cm⁻¹ raised to that, which understates the entropy of what is loosely bound.", "°C": [200, 300, 400], "forward": {"rev-vdW-DF2_zero_point_change_to_the_top_eV": -0.06, "rev-vdW-DF2_prefactor_over_the_top_at_300_°C_per_s": "4.3e+14", "log10_rate_constant_per_s": {"rev-vdW-DF2": [-2.7, 0.4, 2.6], "r²SCAN+rVV10": [-2.8, 0.3, 2.5], "optB88-vdW": [-1.7, 1.2, 3.3], "RPBE": [0.2, 2.9, 4.7], "range": [3.0, 2.6, 2.2], "range_without_RPBE": [1.1, 0.9, 0.8]}}, "backward": {"rev-vdW-DF2_zero_point_change_to_the_top_eV": -0.03, "rev-vdW-DF2_prefactor_over_the_top_at_300_°C_per_s": "3.2e+13", "log10_rate_constant_per_s": {"rev-vdW-DF2": [-3.6, -0.6, 1.5], "r²SCAN+rVV10": [-4.4, -1.3, 1.0], "optB88-vdW": [-2.7, 0.1, 2.2], "RPBE": [-2.2, 0.6, 2.6], "range": [2.2, 1.9, 1.6], "range_without_RPBE": [1.7, 1.4, 1.2]}}}, "in_rev-vdW-DF2": {"apart": {"Ru(Me-amd)2*": "Ru to 4 Ru; N to 1 Ru (×4); C to 1 Ru (×2)", "Ru(Me-amd)*": "Ru to 4 Ru; N to 1 Ru; C to 1 Ru; N to 2 Ru", "Me-amd*": "N to 2 Ru (×2); C to 2 Ru"}, "along_the_path": {"before": {"eV_against_the_top_on_the_structures_mesh": -0.65, "parting_Ru1–N21_Å": 2.08, "bonded": "Ru to 4 Ru; N to 1 Ru (×4); C to 1 Ru"}, "top": {"eV_against_the_top_on_the_structures_mesh": 0.0, "parting_Ru1–N21_Å": 2.95, "bonded": "Ru to 4 Ru; N to 1 Ru (×4); C to 1 Ru"}, "after": {"eV_against_the_top_on_the_structures_mesh": -0.17, "parting_Ru1–N21_Å": 3.51, "bonded": "Ru to 4 Ru; N to 1 Ru (×3); C to 1 Ru; N to 2 Ru"}}, "at_the_top": {"bonds_to_the_slab_Å": {"Ru1–Ru(s)": [2.39, 2.52, 2.56, 2.63], "N6–Ru(s)": [2.09], "C7–Ru(s)": [2.13], "N12–Ru(s)": [2.1], "N21–Ru(s)": [2.09], "N27–Ru(s)": [2.09]}, "own_bonds_Å": {"Ru1–N6": 2.2, "C2–N6": 1.46, "N6–C7": 1.46, "C7–C8": 1.51, "Ru1–N12": 2.1, "C7–N12": 1.47, "N12–C13": 1.46, "C17–N21": 1.47, "N21–C22": 1.36, "C22–C23": 1.51, "C22–N27": 1.33, "N27–C28": 1.46}, "bader_charge_e": -0.77, "bader_charges_e": {"Ru1": 0.34, "C2": 0.32, "N6": -0.97, "C7": 0.46, "C8": 0.01, "N12": -0.96, "C13": 0.32, "C17": 0.32, "N21": -1.08, "C22": 1.0, "C23": 0.01, "N27": -1.1, "C28": 0.32}, "work_function_eV": {"clean": 5.2, "with_it": 3.73}, "d_band_centre_of_the_bonded_atoms_when_clean_eV": -1.38, "largest_move_of_a_slab_atom_Å": 0.17, "wavenumbers_cm-1": "124i 59 77 89 95 103 107 110 124 137 158 166 168 174 221 231 235 243 250 253 274 294 306 318 335 351 363 366 431 486 512 519 536 602 619 715 804 821 951 995 996 1002 1017 1058 1061 1062 1071 1072 1082 1098 1115 1117 1128 1141 1197 1333 1342 1353 1369 1376 1379 1387 1395 1399 1403 1405 1405 1409 1417 1421 1430 1437 1441 1452 1481 2815 2831 2834 2863 2884 2911 2912 2915 2930 2942 2965 2971 3003 3020 3022 3023 3035 3063", "structure_Å": "Ru1 0.00 0.00 1.52; C2 3.04 0.56 2.79; H3 2.96 1.63 2.58; H4 2.75 0.37 3.84; H5 4.10 0.27 2.66; N6 2.16 -0.18 1.88; C7 2.14 -1.64 1.98; C8 2.92 -2.29 3.10; H9 2.85 -3.38 3.03; H10 3.98 -2.03 3.02; H11 2.55 -1.97 4.10; N12 0.70 -1.94 1.89; C13 0.13 -2.93 2.81; H14 0.30 -2.62 3.86; H15 0.58 -3.93 2.65; H16 -0.95 -3.00 2.61; C17 0.62 3.44 2.76; H18 1.55 3.42 2.15; H19 0.83 2.85 3.66; H20 0.44 4.49 3.04; N21 -0.48 2.88 1.97; C22 -1.70 2.78 2.58; C23 -1.84 3.19 4.02; H24 -1.24 4.08 4.23; H25 -2.88 3.43 4.26; H26 -1.50 2.40 4.70; N27 -2.74 2.34 1.88; C28 -3.94 1.95 2.63; H29 -4.60 2.82 2.83; H30 -4.51 1.24 2.02; H31 -3.69 1.45 3.58; Ru(s) 2.01 0.29 -0.15; Ru(s) 0.23 -1.94 -0.15; Ru(s) -0.02 2.08 0.09; Ru(s) -1.89 -0.23 0.06; Ru(s) 2.86 -2.25 0.07; Ru(s) -2.67 2.33 -0.20"}}, "notes": ["Whatever has over nine atoms other than H is in a wider cell than the rest. Each energy is taken against its own cell's clean slab."], "run_times": ["a search for a fragment's poses with the learned potential PET-MAD (127 atoms): 993 s on 16 vCPUs (AMD EPYC).", "a search for a step's saddles with the learned potential PET-MAD (127 atoms): 3,033 s on 16 vCPUs (Intel Xeon).", "rev-vdW-DF2 search for a saddle and its ends in our DFT code, with the learned potential PET-MAD choosing the steps (127 atoms): 2,030 s on 16 vCPUs (Intel Xeon).", "rev-vdW-DF2 relaxation of a slab in our DFT code (96 atoms): 107 s on 16 vCPUs (Intel Xeon).", "rev-vdW-DF2 single point on a slab in our DFT code, with a search for lower electronic states, 3 runs (96 to 127 atoms): 45 to 1,047 s each on 16 vCPUs (AMD EPYC, Intel Xeon).", "r²SCAN+rVV10 single point on a slab in our DFT code, with a search for lower electronic states, 2 runs (96 to 127 atoms): 268 to 422 s each on 16 vCPUs (AMD EPYC, Intel Xeon).", "optB88-vdW single point on a slab in our DFT code, with a search for lower electronic states, 2 runs (96 to 127 atoms): 58 to 62 s each on 16 vCPUs (AMD EPYC).", "RPBE single point on a slab in our DFT code, with a search for lower electronic states, 2 runs (96 to 127 atoms): 39 to 47 s each on 16 vCPUs (AMD EPYC).", "searches for saddles and their ends with a learned potential, and not DFT (127 atoms): 36 s on one shared H100.", "rev-vdW-DF2 force constants of an adsorbate by finite differences in our DFT code, 6 runs (127 atoms): 910 to 3,209 s each on 16 vCPUs (AMD EPYC, Intel Xeon)."]}